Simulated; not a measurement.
{"formula": "YCuSnTe2Se", "space_group": "Cmcm", "property": "refractive index and optical absorption", "method": {"name": "r²SCAN+rVV10 by independent particles, moved to HSE06's gap, without excitons, local fields, phonons or spin–orbit coupling", "program": "dft", "known_error": "In our tests on 54 crystals with direct gaps over 1.2 eV, it missed the refractive index measured below the gap by 3% on average, while Abbe numbers were about a quarter too high, and absorption near the edge was often only half the measured."}, "notes": ["If p, d or f levels of Te form a band edge, spin–orbit coupling mixes them, which can brighten a weak or forbidden transition, though not one that parity forbids.", "The onsets share the error of HSE06's gap. In our tests on 80 compounds of Cu or Ag, HSE06 missed the measured gap by 0.35 eV on average, and was usually too narrow.", "Coordinates of k are in the reciprocal axes of the conventional cell.", "The remaining notes are on the crystal's structure and ground state.", "r²SCAN+rVV10 puts Cu's and Ag's filled d levels too high, so such a compound's gap is typically 0.6 to 1.1 eV too narrow, and can close.", "With spin–orbit coupling a gap in r²SCAN+rVV10 is usually too narrow, so it needn't be nearer the real one than the gap without."], "caution": "Some of these results are doubtful; see the notes after them.", "values": {"refractive_index_at_long_wavelengths": 3.7, "electronic_permittivity": 13.7, "refractive_index_at_589_nm": 5.21, "refractive_index_at_589_nm_by_polarisation": {"along a": 5.43, "along b": 4.97, "along c": 5.26}, "birefringence_at_long_wavelengths": 0.064, "birefringence_at_589_nm": 0.459, "abbe_number": null, "onset_of_direct_absorption_at_1_per_μm_eV": 1.92, "onset_above_band_gap_eV": 0.44, "onset_of_direct_absorption_at_10_per_μm_eV": 2.04, "direct_absorption_at_589_nm_per_μm": 19, "efficiency_of_an_ideal_solar_cell_0.5_μm_thick_by_direct_absorption_percent": 18.0}, "structure": {"cell": {"a": 4.182, "b": 14.206, "c": 10.54}, "sites": [["Y", "4a", 0, 0, 0], ["Cu", "4c", 0, 0.4765, 0.25], ["Sn", "4c", 0, 0.7398, 0.25], ["Te", "8f", 0, 0.3514, 0.067], ["Se", "4c", 0, 0.0752, 0.25]], "relaxed_in": "r²SCAN+rVV10", "starting_structure": "a calculated one from the Open Quantum Materials Database"}, "ground_state": {"method": "r²SCAN+rVV10", "program": "dft", "energy_above_hull_meV_per_atom": 91, "magnetic_order": "none"}, "notes_on_the_results": {"notes": ["Every transition is moved up by 0.39 eV, which makes the least direct gap 1.78 eV, as in HSE06. The band gap in HSE06 is 1.48 eV, and without phonons nothing is absorbed between the two.", "The transition across r²SCAN+rVV10's least direct gap, at the zone-boundary point k = (0, 1, 0), is forbidden or nearly so: its Kane energy 2|p|²/m is under 0.01 eV. The first transition at that point whose mean Kane energy is 1 eV or more lies 0.50 eV higher.", "The polarisations' onsets lie close together: their spread, from where one reaches 1 per μm to where all do, is 0.02 eV.", "Up to 9 eV, the mean ε₂, smoothed by 0.1 eV, has a peak of 26 at 3.1 eV.", "Light of 589 nm lies above the direct gap, so the index there is the real part of a complex one, which we haven't tested and which can change fast with the wavelength. The mean index rises by 0.3986 from 656 to 486 nm, for an Abbe number of 10.5, which doesn't count, since the crystal absorbs at or near those wavelengths.", "Sunlight (AM1.5G) offers 29.9 mA/cm² above the band gap of 1.48 eV, of which a film 500 nm thick on a mirror, with no reflection at its front, absorbs 16.8 by direct transitions. With only the radiative loss of a perfect absorber with that gap, a film's efficiency would be 18.0%. With so indirect a gap a real film also absorbs with a phonon's help, as silicon does, and could be far more efficient.", "Spin–orbit coupling, which is left out, narrows the least direct gap by 0.15 eV, and may move the onsets by as much."]}, "run_times": {"this_property": ["HSE06 single point with band energies (12 atoms, 81 k-points, bands at 7 k-points): 55 s on 16 vCPUs (AMD EPYC).", "r²SCAN+rVV10 single point with independent-particle optics (12 atoms, 81 k-points, 159 bands, k·p interpolation between the k-points): 2.0 min on 4 vCPUs (AMD EPYC).", "r²SCAN+rVV10 single point with independent-particle optics (12 atoms, 81 k-points, 1 k-point for the optics, 29 empty bands): 42 s on 4 vCPUs (AMD EPYC).", "Together these used 25 vCPU-minutes."]}}